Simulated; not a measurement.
{"formula": "Pb2ZnNpS5", "space_group": "Cmc2_1", "property": "magnetic ground state among collinear orders", "method": {"name": "r²SCAN", "program": "dft", "known_error": "On compounds of Ce, Yb and the actinides in our tests, it told rightly whether a magnet has a net moment or is an antiferromagnet in 29 of 41, and gave moments to 30 of 43 that have no magnetic order."}, "notes": ["The moments are spins alone, and a site's is that within a sphere whose radius is about 0.4 of its atom's shortest bond.", "A label such as S2 counts that element's sites, in the structure's order.", "The values with spin–orbit coupling rest on a further run, with no atom moved and the spins started along c. All the others leave it out. A small change in an actinide's spin doesn't show that the coupling matters little.", "A partly filled 5f shell has several states in r²SCAN, and a calculation can end in one that is up to 0.1 eV per atom above the lowest, with another gap and another ranking of the magnetic orders.", "The moments on neptunium are the spins alone, without the orbital moment, which opposes the spin and is usually as large or larger. The real moments on neptunium, and their order, may be quite different, or they may vanish.", "r²SCAN puts the filled 5f levels of neptunium too high and the empty ones too low, so the real gap may be much wider than r²SCAN's."], "caution": "Some of these results are doubtful; see the notes after them.", "structure": {"cell": {"a": 3.988, "b": 17.217, "c": 12.723}, "sites": [["Pb", "4a", 0, 0.0974, 0], ["Pb", "4a", 0, 0.121, 0.3383], ["Zn", "4a", 0, 0.4438, 0.2293], ["Np", "4a", 0, 0.2035, 0.6328], ["S", "4a", 0, 0.045, 0.6294], ["S", "4a", 0, 0.2869, 0.9908], ["S", "4a", 0, 0.3082, 0.275], ["S", "4a", 0, 0.3588, 0.6542], ["S", "4a", 0, 0.494, 0.8868]], "relaxed_in": "r²SCAN", "starting_structure": "a calculated one from the Alexandria database"}, "values": {"magnetic_order": "ferromagnetic", "kind_of_order_is_decided_in_this_method": false, "net_moment_μB_per_formula_unit": 3.0, "magnetisation_T": 0.16, "site_moments_μB": {"Np": 2.94, "S2": -0.06, "S3": -0.05, "S4": -0.04}, "with_spin_orbit": {"sizes_of_spin_moments_μB": {"Np": 2.78}, "net_spin_moment_μB_per_formula_unit": 2.87}, "without_it_on_the_same_k_points": {"sizes_of_spin_moments_μB": {"Np": 2.94}, "net_spin_moment_μB_per_formula_unit": 3.0}, "list_of_orders": [{"order": "parallel spins", "energy_meV_per_magnetic_atom": 0}, {"order": "spins opposed in none of the Np–Np pairs at 3.99 Å, half at 6.86 Å and none at 8.84 Å", "energy_meV_per_magnetic_atom": 0.3}, {"order": "spins opposed in none of the Np–Np pairs at 3.99 Å, none at 6.86 Å and all at 8.84 Å", "energy_meV_per_magnetic_atom": 0.6}, {"order": "spins opposed in none of the Np–Np pairs at 3.99 Å, all at 6.86 Å and none at 8.84 Å", "energy_meV_per_magnetic_atom": 0.6}, {"order": "spins opposed in all of the Np–Np pairs at 3.99 Å, half at 6.86 Å and half at 8.84 Å", "energy_meV_per_magnetic_atom": 8.1}]}, "ground_state": {"method": "r²SCAN", "program": "dft", "energy_above_hull_meV_per_atom": 33}, "notes_on_the_results": {"notes": ["By their coarse meshes of k-points, the list's energies can be several meV off.", "The magnetic order is undecided, since the lowest states are too close to rank with confidence. One of them has opposed spins and no net moment, and the values are for another.", "This is the lowest state found from nine collinear starts. The list's distances and energies, per Np, are from rougher runs with fewer k-points, on the structure relaxed from parallel spins. With the full k-points, and relaxed only where that promised a gain, the best other state lies 0.3 meV per Np higher. The gap depends on the order: in r²SCAN and on the same k-points, another state, with opposed spins and no net moment, has a gap that is 0.06 eV wider. In the rougher runs, an opposed order at +4.0 meV per Np has a gap in r²SCAN that is 0.12 eV wider than parallel spins'. The list leaves out further states, from +0.8 up."]}}